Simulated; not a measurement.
{"formula": "Cs4KNaSb2", "space_group": "P-6m2", "property": "spin–orbit splittings at the band edges", "method": {"name": "r²SCAN with spin–orbit coupling", "program": "dft", "known_error": "In our tests on 11 semiconductors with no atom heavier than tellurium, r²SCAN's split-off energies were typically 5% under the measured ones (in Carrier and Wei, arXiv:cond-mat/0403409), while its gaps are usually too narrow, and its spin splittings have had only one test against measurement (Sakano et al., arXiv:1205.3005)."}, "notes": ["The bands, and so the gap, were made self-consistent with spin–orbit coupling, with no atom moved.", "Coordinates of k are in the reciprocal axes of the conventional cell.", "The remaining notes are on the crystal's structure and ground state.", "Without spin–orbit coupling, a narrow gap in r²SCAN+rVV10 of a compound of Sb, Te, Hg or Tl can be too wide as well as too narrow."], "values": {"r²SCAN_gap_without_the_coupling_eV": 0.64, "r²SCAN_gap_with_the_coupling_eV": 0.58, "valence_top_at": "near k = (0.48, 0.04, 0)", "conduction_bottom_at": "Γ", "valence_spin_splitting_meV": 16, "valence_spin_splitting_coefficient_α_eV_Å": 0.19, "conduction_spin_splitting_meV": 0, "conduction_spin_splitting_coefficient_α_eV_Å": "under 0.05"}, "structure": {"cell": {"a": 5.997, "c": 12.056}, "sites": [["Cs", "2g", 0, 0, 0.3358], ["Cs", "2h", "1/3", "2/3", 0.1654], ["K", "1e", "2/3", "1/3", 0], ["Na", "1f", "2/3", "1/3", 0.5], ["Sb", "1a", 0, 0, 0], ["Sb", "1d", "1/3", "2/3", 0.5]], "relaxed_in": "r²SCAN+rVV10", "starting_structure": "a calculated one from the Open Quantum Materials Database"}, "ground_state": {"method": "r²SCAN+rVV10", "program": "dft", "energy_above_hull_meV_per_atom": 20, "magnetic_order": "none"}, "notes_on_the_results": {"notes": ["Without the coupling, neither edge is a threefold level that lies clear of the other bands, so no split-off energy is given.", "Spins at the valence edge: the band's two branches lie 16 meV apart. The edge lies 0.044 Å⁻¹ from M, where time reversal makes them meet, and 2.0 meV higher than the band there. Near M they part by 2αk, with a linear coefficient α of 0.19 eV Å along [0 1 0] and next to nothing across it. The spins keep mostly to one axis, along [0 0 1]. Their component along it makes up 100% of their squared length, with each direction of k weighted by its splitting squared. Rashba's pattern makes up 48% of the spins' squared length, with the same weights.", "Spins at the conduction edge: the band's two branches lie within 1 meV of each other. Near Γ they have no splitting that is linear in k, or one with a coefficient under 0.05 eV Å."]}, "run_times": {"this_property": ["r²SCAN single point, 2 runs (8 atoms): 5 s (32 k-points) and 18 s (147 k-points) on 4 vCPUs.", "r²SCAN single point with band energies, 2 runs (8 atoms, 81 k-points): 10 s (bands at 18 k-points) and 18 s (bands at 57 k-points) on 4 vCPUs (AMD EPYC).", "r²SCAN+SOC single point with band energies (8 atoms, 75 k-points, with a search for the band edges over many further k-points): 26 s on 16 vCPUs (Intel Xeon).", "Together these used 10 vCPU-minutes."]}}